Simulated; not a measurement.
{"formula": "YScO3", "space_group": "Imma", "property": "core-level shift in X-ray photoemission", "of": {"line": "Sc 2p", "reference": "scandium, in space group 194"}, "method": {"name": "r²SCAN without spin–orbit coupling, with a core electron taken out of one atom in a supercell of 80 atoms, and the valence electrons relaxed (ΔSCF). Our own script subtracts the reference crystal's result", "program": "VASP 6.6.1, with our DFT code and pydefect 0.10.1 for a charged supercell's images", "known_error": "In our tests on 16 lines of oxides with a gap, 11 shifts were 0.4 to 1.5 eV above the measured ones, by 1.1 on average, and the others, which were Ti's and those of the narrow-gap Bi₂O₂Se, were up to 0.8 below them."}, "notes": ["The hole leaves the supercell charged. The screening part includes a correction of +0.48 eV for its periodic images, with the electrons' permittivity of 4.2 to 4.5 that our DFT code gives in r²SCAN.", "Counted from the valence band's top, as the known error's measurements of such crystals are too, a shift tells as much of that top as of the atom's charge. Counted from the Fermi level, as most spectra are, the line would lie higher by up to that top's real distance from the conduction band. The top is r²SCAN's, whose error differs between kinds of state, so a small shift between two crystals with unlike tops may be the functional's.", "A positive shift is a higher binding energy than the reference's. The initial-state part is from the level's depth in the ground state, and the screening part is positive where the hole is screened less well than in the reference. Satellites, vibrations and surfaces are left out.", "The level's depth is from the crystal's own cell, and the screening part from two runs of the supercell with the same settings, with the hole and without. There the hole's atom is a species of its own, and the others may have softer PAW files.", "The reference was calculated at its measured structure.", "The remaining notes are on the crystal's structure and ground state.", "The gap in r²SCAN is typically 20 to 30% too narrow, by our tests."], "caution": "The crystal's structure or ground state is in some doubt; see the notes after the results.", "values": {"binding_energy_from_the_valence_band_top_eV": 398.4, "binding_energy_shift_eV": 0.1, "initial_state_part_eV": -2.62, "screening_part_eV": 2.72, "counted_from": "the valence band's top", "reference_counted_from": "the Fermi level"}, "structure": {"cell": {"a": 5.605, "b": 8.101, "c": 5.509}, "sites": [["Y", "4e", 0, 0.25, 0.4657], ["Sc", "4a", 0, 0, 0], ["O", "4e", 0, 0.25, 0.8648], ["O", "8g", 0.25, 0.0775, 0.25]], "relaxed_in": "r²SCAN", "starting_structure": "a calculated one from the Alexandria database"}, "ground_state": {"method": "r²SCAN", "program": "our DFT code", "energy_above_hull_meV_per_atom": 83, "magnetic_order": "none"}, "notes_on_the_results": {"notes": ["The remaining notes are on the crystal's structure and ground state.", "Another structure of this formula, one from the Materials Project in space group Pnma, lies 67 meV per atom below the crystal."]}, "run_times": {"this_property": ["Our DFT code, r²SCAN DFPT permittivity and Born charges with their ground state (10 atoms, 72 k-points, further k-points of its own for the field's response): 16 s on 16 vCPUs (Intel Xeon).", "pydefect, image-charge correction: 1 s on 4 vCPUs (Intel Xeon).", "Its runs, timed or not, include those on its reference."]}}